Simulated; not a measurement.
{"formula": "Na3MnCr2O6", "space_group": "C2/m", "property": "refractive index and optical absorption", "method": {"name": "r²SCAN+U by independent particles, moved to HSE06's gap, without excitons, local fields, phonons or spin–orbit coupling", "program": "dft", "known_error": "We have no test on magnets, and in our tests on 54 other crystals with direct gaps over 1.2 eV, it missed the refractive index measured below the gap by 3% on average."}, "notes": ["The onsets share the error of HSE06's gap. In our tests on 44 magnetic insulators of 3d metals, HSE06 missed the measured gap, mostly an edge of absorption, by 0.7 eV on average, and was usually too wide.", "The remaining notes are on the crystal's structure and ground state.", "In our tests on oxides, the gap in r²SCAN with a U missed measured ones by 0.5 eV on average, and was about as often too wide as too narrow.", "r²SCAN+U can choose the wrong magnetic order, or give one to a crystal that really has none."], "caution": "Some of these results are doubtful; see the notes after them.", "structure": {"cell": {"a": 5.276, "b": 8.844, "c": 5.616, "beta": 109.24}, "sites": [["Na", "2a", 0, 0, 0], ["Na", "4g", 0, 0.3336, 0], ["Mn", "2d", 0, 0.5, 0.5], ["Cr", "4h", 0, 0.1641, 0.5], ["O", "4i", 0.2193, 0, 0.7108], ["O", "8j", 0.2324, 0.3353, 0.6939]], "relaxed_in": "r²SCAN+U (U = 1.7 eV on Mn and 1 eV on Cr)", "starting_structure": "a calculated one from the Alexandria database"}, "values": {"refractive_index_at_long_wavelengths": 1.97, "electronic_permittivity": 3.87, "refractive_index_at_589_nm": 2.02, "refractive_index_at_589_nm_by_polarisation": {"at 5° from c": 1.87, "at 19° from a": 2.06, "at 11° from b": 2.13}, "birefringence_at_long_wavelengths": 0.22, "birefringence_at_589_nm": 0.255, "abbe_number": 22, "onset_of_direct_absorption_at_1_per_μm_eV": 3.43, "onset_above_band_gap_eV": 0.49, "onset_of_direct_absorption_at_10_per_μm_eV": 3.63, "direct_absorption_at_589_nm_per_μm": 0, "efficiency_of_an_ideal_solar_cell_0.5_μm_thick_by_direct_absorption_percent": 1.8}, "ground_state": {"method": "r²SCAN+U", "program": "dft", "energy_above_hull_meV_per_atom": 22, "magnetic_order": "antiferromagnetic"}, "notes_on_the_results": {"notes": ["Every transition is moved up by 1.51 eV, which makes the least direct gap 2.95 eV, as in HSE06. That is also its band gap, to within 0.02 eV.", "The transition across r²SCAN+U's least direct gap is forbidden or nearly so: its Kane energy 2|p|²/m is under 0.01 eV. No transition at that point up to 3.0 eV higher has a mean Kane energy of 1 eV.", "Direct absorption that is under 1 per μm, but can still matter in a thick piece, begins at the least direct gap of 2.95 eV.", "Some polarisation reaches 1 per μm at 3.41 eV, but from 4.10 to 4.45 eV none does, and only at 4.77 eV do they all. The first polarisation lies at 55° from a and the last nearly perpendicular to the ab plane, 39° apart. In between, the strongest absorption falls back to 0.00 per μm, at 4.32 eV.", "Up to 10 eV, the mean ε₂, smoothed by 0.1 eV, has peaks of 1.5 at 3.7 eV, 2.0 at 5.2 eV and 5.8 at 8.4 eV.", "Sunlight (AM1.5G) offers 2.2 mA/cm² above the band gap of 2.94 eV, of which a film 500 nm thick on a mirror, with no reflection at its front, absorbs 0.7. With only the radiative loss of a perfect absorber with that gap, a film's efficiency would be 1.8%. That is as uncertain as the absorption near the edge.", "The shift exceeds the gap that it corrects, so the strength of the absorption near the edge is uncertain. Where that absorption is strong, the index is uncertain too, even at long wavelengths. In a magnet one shift for all transitions is crude, and those within an ion's own shell, which colour many such crystals, are missing. Its magnetic order, with its orbitals, has less symmetry than the given structure, and so adds to any difference between polarisations. Domains, or warmth, would average that part out.", "A weaker band lies below the main absorption, and the onset at 1 per μm may be either's.", "The remaining notes are on the crystal's structure and ground state.", "In its magnetic order, a distortion strains the crystal by up to 0.6% and shifts atoms by up to 0.02 Å, which is averaged out in the structure that is given."]}, "run_times": {"this_property": ["HSE06 single point with band energies (24 atoms, 32 k-points, bands at 5 k-points, spin-polarised): 88 s on 16 vCPUs (Intel Xeon).", "r²SCAN+U single point with independent-particle optics (24 atoms, 180 k-points, 196 bands, k·p interpolation between the k-points, spin-polarised): 4.5 min on 16 vCPUs (Intel Xeon).", "r²SCAN+U single point with independent-particle optics (24 atoms, 180 k-points, 1 k-point for the optics, 60 empty bands, spin-polarised): 68 s on 16 vCPUs (Intel Xeon).", "Together these used 1.9 vCPU-hours."]}}